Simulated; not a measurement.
{"formula": "Ir3Zn8", "space_group": "C2/m", "property": "Mössbauer parameters", "of": {"nucleus": "193Ir"}, "method": {"name": "r²SCAN", "program": "dft", "known_error": "These runs use's own PAW data, which differ from the ground state's."}, "notes": ["Spin–orbit coupling is left out, which can move the gradients at and beside Ir. In our tests it moved some heavy elements' by next to nothing, and Bi's in Bi₂Se₃ by over half."], "values": {"sites": {"Ir1": {"isomer_shift_mm_per_s": -0.97, "quadrupole_splitting_mm_per_s": -1.86, "Vzz_1e21_V_per_m2": -12.0, "asymmetry": 0.16, "Vzz_axis": "at 89° to its shortest bond (to Zn)"}, "Ir2": {"isomer_shift_mm_per_s": -1.0, "quadrupole_splitting_mm_per_s": 0.93, "Vzz_1e21_V_per_m2": 5.53, "asymmetry": 0.77, "Vzz_axis": "along b"}}, "mean_isomer_shift_mm_per_s": -0.99}, "structure": {"cell": {"a": 9.332, "b": 3.133, "c": 10.555, "beta": 104.06}, "sites": [["Ir", "2a", 0, 0, 0], ["Ir", "4i", 0.0956, 0, 0.6447], ["Zn", "4i", 0.1783, 0, 0.2734], ["Zn", "4i", 0.272, 0, 0.9084], ["Zn", "4i", 0.3678, 0, 0.5434], ["Zn", "4i", 0.4547, 0, 0.1792]], "relaxed_in": "r²SCAN", "starting_structure": "a calculated one from the Alexandria database"}, "ground_state": {"method": "r²SCAN", "program": "dft", "energy_above_hull_meV_per_atom": 50, "magnetic_order": "none"}, "notes_on_the_results": {"notes": ["The parameters are for atoms at rest. Velocities are for the γ ray of 73 keV. The splitting has the sign of eQVzz, for the ground level's tabulated quadrupole moment Q of +751 mb (Stone, IAEA, INDC(NDS)-0833, 2021). A site's number counts its element's sites in the structure's order.", "By Löwdin's projections in the DFT code, Ir1's d orbitals hold 8.58 electrons, and dxy + dx²−y² − (dxz + dyz)/2 − dz² is −0.05, with z along the axis of Vzz; Ir2's d orbitals hold 8.57 electrons, and dxy + dx²−y² − (dxz + dyz)/2 − dz² is +0.12, with z along the axis of Vzz. These counts move charge from anions to cations, so they compare only between sites with like neighbours, and to about 0.03 electron. A positive imbalance makes Vzz more positive, but uneven p orbitals, which aren't counted, often outweigh it.", "The isomer shift is against Ir metal, from the density at the nucleus by a straight line that is fitted to the measured shifts of 7 sites. So few sites make the known error itself unsure, and five of them are complex ions, which we calculated in salts of our own choice."]}, "run_times": {"this_property": ["r²SCAN single point with electric field gradients (11 atoms, 1,280 k-points): 2.2 min on 4 vCPUs (Intel Xeon).", "r²SCAN single point with electric field gradients on a coarser k-mesh as a check (11 atoms, 640 k-points): 76 s on 4 vCPUs (Intel Xeon).", "r²SCAN single point (11 atoms, 640 k-points): 19 s on 16 vCPUs (AMD EPYC).", "Together these used 19 vCPU-minutes."]}}